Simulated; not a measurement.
{"formula": "LuCo2CmO6", "space_group": "Pmc2_1", "property": "Bader charges", "method": {"name": "r²SCAN+U (U = 2.3 eV on Co), with Bader's analysis of the density", "program": "our DFT code", "known_error": "In our tests on over 100 crystals, our DFT code's and VASP's mean charges of an element differed by 0.01 e in the median, and by about 0.3 e at most, in perchlorates, where our DFT code's match a calculation with all the electrons."}, "notes": ["Sites are numbered by element in the order of the structure's list, and are given only where an element's atoms differ by 0.05 e or more.", "A Bader charge is not an oxidation state: in a salt it's usually smaller, and in an alloy it also counts how the atoms share the space.", "Our own script averages the atoms' charges, and gives any maximum of the density on a bond between two like atoms of a non-metal or metalloid to those atoms.", "The values leave out spin–orbit coupling.", "The remaining notes are on the crystal's structure and ground state.", "Nearly all the compounds of Cm from which the hull is built are copies of like elements' compounds, so a missing competing phase is likelier than usual.", "In our tests on oxides, the gap in r²SCAN with a U missed measured ones by 0.5 eV on average, and was about as often too wide as too narrow.", "With spin–orbit coupling a gap in r²SCAN+U is usually too narrow, so it needn't be nearer the real one than the gap without.", "r²SCAN+U can choose the wrong magnetic order, or give one to a crystal that really has none."], "values": {"mean_charges_e": {"Lu": 2.23, "Co": 1.53, "Cm": 2.12, "O": -1.23}, "charges_of_unlike_sites_e": {"O1": -1.21, "O2": -1.24, "O3": -1.26, "O4": -1.22}, "mean_basin_volumes_Å3": {"Lu": 11.2, "Co": 7.2, "Cm": 15.5, "O": 10.6}}, "structure": {"cell": {"a": 7.456, "b": 5.186, "c": 5.421}, "sites": [["Lu", "2a", 0, 0.2312, 0], ["Co", "4c", 0.2429, 0.2528, 0.4307], ["Cm", "2b", 0.5, 0.2642, 0.8712], ["O", "2a", 0, 0.3563, 0.3969], ["O", "2b", 0.5, 0.1706, 0.445], ["O", "4c", 0.1913, 0.0512, 0.7276], ["O", "4c", 0.2874, 0.4455, 0.1311]], "relaxed_in": "r²SCAN+U (U = 2.3 eV on Co)", "starting_structure": "a guess, made by putting other elements into another crystal's structure, with its cell estimated from like compounds, by learned potentials and a fit to DFT's volumes"}, "ground_state": {"method": "r²SCAN+U", "program": "our DFT code", "energy_above_hull_meV_per_atom": 43, "magnetic_order": "antiferromagnetic"}, "run_times": {"this_property": ["Our DFT code, r²SCAN+U single point with Bader charges (20 atoms, 200 k-points, spin-polarised): 4.8 min on 16 vCPUs (Intel Xeon)."]}}